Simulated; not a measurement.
{"formula": "Pa2Co6C", "space_group": "Fm-3m", "property": "band gap", "method": {"name": "HSE06, without phonons or spin–orbit coupling, but for the values that name the coupling", "program": "dft", "known_error": "In our tests HSE06 closed several narrow gaps, of up to 0.3 eV, and an optical one of 0.75 eV. A zero can also be false where the real crystal has a lower symmetry."}, "notes": ["The remaining notes are on the crystal's structure and ground state.", "Few compounds of Pa have been made, so a missing competing phase is likelier than usual.", "r²SCAN puts the magnetic metals Cr, Fe and Co too low in energy beside many of their compounds, so one that has been made can seem unstable, most of all where that element is among its competing phases.", "DFT can miss strong correlation in the 5f bands of protactinium, so the real states at the Fermi level may be quite different."], "structure": {"cell": {"a": 7.66}, "sites": [["Pa", "8c", 0.25, 0.25, 0.25], ["Co", "24e", 0.2511, 0, 0], ["C", "4a", 0, 0, 0]], "relaxed_in": "r²SCAN", "starting_structure": "a calculated one from the Alexandria database"}, "values": {"band_gap_eV": 0.0, "band_gap_with_spin_orbit_eV": 0.0}, "ground_state": {"method": "r²SCAN", "program": "dft", "energy_above_hull_meV_per_atom": 77, "band_gap_eV": 0.0, "band_gap_with_spin_orbit_eV": 0.0, "magnetic_order": "none"}, "notes_on_the_results": {"notes": ["When HSE06 is made self-consistent with spin–orbit coupling, any gap is still under 0.05 eV.", "The remaining notes are on the crystal's structure and ground state.", "Spin–orbit coupling takes the ground state's density of states at the Fermi level from 0.28 to 0.14 per eV per atom."]}, "run_times": {"this_property": ["HSE06 single point with band energies (9 atoms, 5×5×5 k-mesh, bands at 5 k-points): 86 s on 16 vCPUs (Intel Xeon).", "HSE06+SOC single point with band energies (9 atoms, 5×5×5 k-mesh, bands at 1 k-point): 5.6 min on 16 vCPUs (Intel Xeon).", "Together these used 1.9 vCPU-hours."]}}